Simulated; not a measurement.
{"formula": "V4Al2CN", "space_group": "P-3m1", "property": "Bader charges", "method": {"name": "r²SCAN, with Bader's analysis of the density", "program": "our DFT code", "known_error": "In our tests on over 100 crystals, our DFT code's and VASP's mean charges of an element differed by 0.01 e in the median, and by about 0.3 e at most, in perchlorates, where our DFT code's match a calculation with all the electrons."}, "notes": ["Sites are numbered by element in the order of the structure's list, and are given only where an element's atoms differ by 0.05 e or more.", "A Bader charge is not an oxidation state: in a salt it's usually smaller, and in an alloy it also counts how the atoms share the space.", "Our own script averages the atoms' charges, and gives any maximum of the density on a bond between two like atoms of a non-metal or metalloid to those atoms.", "Electrons between the atoms, as in an electride, count as an atom's unless the density has a maximum there."], "structure": {"cell": {"a": 2.867, "c": 13.101}, "sites": [["V", "2d", "1/3", "2/3", 0.0865], ["V", "2d", "1/3", "2/3", 0.415], ["Al", "2d", "1/3", "2/3", 0.7488], ["C", "1a", 0, 0, 0], ["N", "1b", 0, 0, 0.5]], "relaxed_in": "r²SCAN", "starting_structure": "a calculated one, made by putting other elements into a structure from the Materials Project or the Crystallography Open Database and relaxing it with the learned potential PET-OMat"}, "values": {"mean_charges_e": {"V": 0.99, "Al": -0.25, "C": -1.75, "N": -1.71}, "charges_of_unlike_sites_e": {"V1": 1.03, "V2": 0.95}, "mean_basin_volumes_Å3": {"V": 10.3, "Al": 16.1, "C": 10.2, "N": 9.5}}, "ground_state": {"method": "r²SCAN", "program": "our DFT code", "energy_above_hull_meV_per_atom": 20, "magnetic_order": "none"}, "run_times": {"this_property": ["Our DFT code, r²SCAN single point with Bader charges (8 atoms, 972 k-points): 16 s on 4 vCPUs (AMD EPYC)."]}}